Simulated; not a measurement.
{"subject": "GaAlAs₂ with Mg on 12.5% of the Al sites (1.4×10²¹ cm⁻³)", "series": ["Dopants on 12.5% of the Al sites of GaAlAs₂ (1.4×10²¹ cm⁻³)", "Mg on Al in GaAlAs₂"], "host": {"name": "GaAlAs₂", "space_group": "P-4m2", "conventional_vectors_ang": {"a": [0.0, -4.014, 0.0], "b": [4.014, 0.0, 0.0], "c": [0.0, 0.0, 5.669]}, "about": "Its lattice was relaxed beforehand in our DFT code, with r²SCAN. It's an ordered model of an alloy whose real crystals are usually disordered.", "conduction_edge_at": "R", "valence_edge_at": "Γ"}, "cell": {"about": "One neutral dopant in a periodic cell with the undoped lattice, so the dopants form an ordered array, all of them substitutional, with no pairs, clusters or compensating defects. It doesn't show whether so much can be dissolved, or how much of it would be active in a real sample. In particular, one neutral dopant can't form a negative DX centre by taking another's electron.", "formula": "Ga8Al7As16Mg", "nearest_dopants_apart_ang": 9.8, "vectors_ang": [[0.0, 8.028, 5.669], [8.028, 0.0, -5.669], [-8.028, 0.0, -5.669]]}, "structure": {"method": "r²SCAN in VASP 6.6.1 (our patched build), on a k-mesh of 3×3×3, through Γ, with our own optimiser. PBEsol first relaxed 6 starts with no symmetry in a cell of 64 atoms: the dopant on its site, with its neighbours moved out or in, with a bond broken in either of two ways, and shaken. r²SCAN then relaxed the lowest few there, each with the symmetry that it nearly had, and the best once more with no symmetry and a bond stretched. The lowest, and up to three others that might be lower at this concentration, were then relaxed in this cell. A form with less symmetry is taken only if it's lower by about 0.03 eV. In r²SCAN, a dopant whose valence differs from the replaced atom's began with a moment, and unless one is given lost it, or was lower without it. A hybrid's own relaxation, which wasn't run, might trap a carrier that this leaves free.", "site": "Al site, beside 4 As", "point_group": "-42m", "keeps_the_site's_symmetry": true, "dopant's_move_ang": 0.0, "bonds_ang": ["As 2.544", "As 2.544", "As 2.544", "As 2.544"], "the_replaced_atom's_bonds_ang": ["As 2.454", "As 2.454", "As 2.454", "As 2.454"], "atoms_near_the_dopant_ang": ["Mg 0.000 0.000 0.000", "As -2.080 0.000 -1.465", "As 0.000 -2.080 1.465", "As 2.080 0.000 -1.465", "As 0.000 2.080 1.465", "Ga -2.031 -1.997 -2.845", "Ga 2.031 -1.997 -2.845", "Ga -1.997 -2.031 2.845", "Ga 1.997 -2.031 2.845", "Ga 1.997 2.031 2.845", "Ga -2.031 1.997 -2.845", "Ga 2.031 1.997 -2.845", "Ga -1.997 2.031 2.845", "Al 4.028 0.000 -0.024", "Al -4.028 0.000 -0.024", "Al 0.000 4.028 0.024", "Al 0.000 -4.028 0.024"]}, "lattice_strain": {"method": "r²SCAN in VASP 6.6.1 (our patched build): the doped cell's stress, less the undoped cell's and corrected for the plane waves' cutoff and the forces left on its atoms, over the host's stiffness. This is the strain that would free the cell, to first order, averaged over the dopant's orientations. It includes the free carriers' own effect. The bands below are at the undoped lattice, and the gap's further change is the undoped host's under this strain, in r²SCAN.", "known_error": "Against measured lattices, for 17 dopants in Si, Ge, diamond, GaAs, GaSb and two oxides, the median error in the strain over the dopants' density was 0.25 Å³, or 9%, with every sign right, which passed our check. In those oxides, Nb's in SrTiO₃ was 1% too large, and Sn's in In₂O₃ 37% too small. It has no layered host.", "mean_linear_strain_percent": 0.314, "by_axis_percent": {"across c": 0.284, "along c": 0.374}, "linear_strain_over_the_dopants'_density_ang3": 2.29, "gap's_further_change_eV": -0.032}, "bands": {"method": "Each method is a self-consistent run in VASP 6.6.1 (our patched build) on the structure above, with a Gaussian smearing of 0.08 eV and no spin–orbit coupling. Our own script unfolds its orbitals by projecting them on the host's Bloch states. A doped cell's band edge is where most of the weight of the host's edge state has gone, so the dopant's own states may lie in the gap beyond it. Where the dopant splits degenerate states, an edge or valley is the mean of those that fold onto one k-point of the cell. Changes are from the same cell with no dopant, and an edge's own shift is against the mean potential at the cores of the host's atoms beyond the dopant's neighbours. A share on an atom is that of the weight within all the atoms' spheres. Carriers count as free where over half of their orbital (or 35%, if that gives a whole number of them) lies on the host's few states nearest the edge, or nearly all on its nearest dozen, and the edge itself holds some. Two filled orbitals that share one such state evenly count as one. The plane waves reach 430 eV, with the PAW files Al_GW, As_GW, Ga_d_GW and Mg_GW. The undoped host's Fermi surface for that many carriers comes from fine k-meshes of its primitive cell, in the same method, at 0 K, and gives the rigid bands' values. The unfolded band's shift and slope at 4 pairs of k-points then give the values with the dopant, and those with the same carriers in a uniform background in its place. Those points lie away from the array's Bragg planes, on HSE06's surface for the nearest of 0.5, 1, 2 or 3 carriers in the cell. An ordered array also slows an orbital just by mixing in the host's states that it folds nearby, as a random alloy wouldn't. So the slope is divided by that which the same mixture of up to 14 of the nearest would have in the rigid bands. The Fermi level and the edges keep the array's repulsion between those states, except among nearly level ones, whose mean is taken. The optical mass is ne²/ε₀ωp², with ωp unscreened, so a measured plasma edge lies lower by about √ε∞. It has no enhancement by phonons. None of these functionals has the carriers' dynamical screening, which narrows a real doped crystal's gap, and only the hybrid has part of their exchange. The absorption edge is the lowest vertical transition that the carriers don't block, whether or not it's allowed, with no excitons or band tails. The band that holds no carriers is taken to shift as its edge does. The array folds host states near the valence edge onto each other, and the dopant's self-consistent potential mixes them. The scattering potential is the root-mean-square matrix element between those that first become nearly level, about 0.23 eV from the edge and 0.78 Å⁻¹ apart, times the cell's volume. Where a second band is nearly level at the same wavevector, the mean includes the element with it too, which may be zero by symmetry. In the Born approximation the rate of scattering between them goes as its square. It isn't a mobility, and says nothing of scattering between other states. It's left out where the dopant mixes them strongly with further levels.", "known_error": "The masses missed our check against measured plasma energies: for 10 pairs of host and dopant, HSE06's median error was 32%, and the meta-GGAs' 19 to 34%. In HSE06, Mo in In₂O₃ got no mass, and counts as a miss. P in Ge was within 1%, Sn in In₂O₃ about 10% too light, C in GaAs 45% too heavy, and Nb in SrTiO₃ 65% too light. Two labs' masses for Al in ZnO themselves differ by a factor of 1.8. The rise of the absorption edge, or of the Fermi level over the valence edge, missed our check: for 10 donors in oxides and GaN, HSE06's was always above the measured one, by a median of 0.24 eV, or 82%, and the meta-GGAs' by 0.23 to 0.29 eV. It had the right order in 39 of the 41 pairs of one lab's samples that differ by over 0.05 eV. The gap's narrowing by carriers missed our check: for Si in β-Ga₂O₃ and Zn in GaAs, HSE06 gave only about 12% of that inferred from measurements, and the meta-GGAs about 5%. In our tests on F in ZnO and Al in Si, a cutoff of 620 eV with finer grids moved the meta-GGAs' change of gap, Fermi level and mass by at most 1%. For Al in 54 atoms of Si, a finer k-mesh moved HSE06's by 3%, 1% and under 1%. The array's shape matters. For 147 dopants in two shapes of cell, scaled to one concentration, r²SCAN's change of gap differed by a median of 0.012 eV (28% of it), and for one in ten by over 0.04 eV, or more than its own size. Between two shapes of cell, for 120 donors and acceptors in r²SCAN, the dopant's effect on the Fermi level differed by a median of 0.006 eV (2% of its depth), and for one in ten by over 0.04 eV (9%). Its effect on the mass differed by under 4% of the mass for nine in ten.", "HSE06, a screened hybrid": {"k_mesh": "2×2×2, shifted off Γ", "spin": "It was run without spin.", "outcome": "Each dopant gives 1 free hole to the host's valence band, or 1.4×10²¹ cm⁻³.", "undoped_gap_eV": 1.824, "gap_change_eV": -0.058, "conduction_edge": {"shift_eV": 0.055, "weight_kept_percent": 99, "on_the_dopant_percent": 0.2}, "valence_edge": {"shift_eV": 0.114, "weight_kept_percent": 96, "on_the_dopant_percent": 0.9}, "next_valleys": [{"band": "conduction", "at": "Γ", "from_the_edge_when_undoped_eV": 0.049, "change_eV": -0.012}, {"band": "conduction", "at": "0.94 of the way from Γ to M", "from_the_edge_when_undoped_eV": 0.254, "change_eV": 0.022}], "free_holes": {"with_the_dopant": {"fermi_level_below_the_valence_edge_eV": 0.257, "fermi_level_below_the_conduction_edge_eV": 2.023, "optical_mass_in_electron_masses": 0.519, "unscreened_plasma_energy_eV": 1.91}, "undoped_in_a_uniform_background": {"gap_change_eV": -0.009, "fermi_level_below_the_valence_edge_eV": 0.297, "absorption_edge's_rise_eV": 0.36, "optical_mass_in_electron_masses": 0.491, "unscreened_plasma_energy_eV": 1.96}, "undoped_with_rigid_bands": {"fermi_level_below_the_valence_edge_eV": 0.292, "absorption_edge's_rise_eV": 0.373, "optical_mass_in_electron_masses": 0.491, "optical_mass_by_axis": {"across c": 0.491, "along c": 0.49}, "unscreened_plasma_energy_eV": 1.96, "states_at_the_fermi_level_per_eV_cm3": 7.4e+21}}, "band_at_the_fermi_surface": {"slope_over_the_undoped_band's": 0.95, "at_each_pair_of_k_points": [0.93, 0.95, 0.95, 0.95], "with_only_the_seven_nearest_put_down_to_the_array": 0.93, "with_the_array's_own_slowing": 0.89, "weight_kept_percent": 83, "on_the_dopant_percent": 1.4, "mostly_in_its_shell": "p", "on_the_replaced_atom_when_undoped_percent": 1.1}, "scattering_potential_for_holes_eV_ang3": 68.0, "notes": ["It's given no absorption edge with the dopant, since the conduction band wasn't followed at that transition's k-point."]}, "r²SCAN, a meta-GGA": {"k_mesh": "6×6×6, shifted off Γ", "spin": "It was run without spin.", "outcome": "Each dopant gives 1 free hole to the host's valence band, or 1.4×10²¹ cm⁻³.", "undoped_gap_eV": 1.448, "gap_change_eV": -0.037, "conduction_edge": {"shift_eV": 0.071, "weight_kept_percent": 98, "on_the_dopant_percent": 0.2}, "valence_edge": {"shift_eV": 0.108, "weight_kept_percent": 95, "on_the_dopant_percent": 0.9}, "next_valleys": [{"band": "conduction", "at": "Γ", "from_the_edge_when_undoped_eV": 0.074, "change_eV": -0.015}, {"band": "conduction", "at": "0.94 of the way from Γ to M", "from_the_edge_when_undoped_eV": 0.303, "change_eV": 0.022}], "free_holes": {"with_the_dopant": {"fermi_level_below_the_valence_edge_eV": 0.247, "fermi_level_below_the_conduction_edge_eV": 1.658, "optical_mass_in_electron_masses": 0.546, "unscreened_plasma_energy_eV": 1.86}, "undoped_in_a_uniform_background": {"gap_change_eV": 0.026, "fermi_level_below_the_valence_edge_eV": 0.285, "absorption_edge's_rise_eV": 0.4, "optical_mass_in_electron_masses": 0.511, "unscreened_plasma_energy_eV": 1.92}, "undoped_with_rigid_bands": {"fermi_level_below_the_valence_edge_eV": 0.287, "absorption_edge's_rise_eV": 0.383, "optical_mass_in_electron_masses": 0.506, "optical_mass_by_axis": {"across c": 0.506, "along c": 0.507}, "unscreened_plasma_energy_eV": 1.93, "states_at_the_fermi_level_per_eV_cm3": 7.6e+21}, "rigid_bands'_change_with_spin_orbit_coupling": {"fermi_level's_depth_eV": 0.094, "optical_mass_percent": 19}}, "band_at_the_fermi_surface": {"slope_over_the_undoped_band's": 0.93, "at_each_pair_of_k_points": [0.91, 0.93, 0.93, 0.93], "with_only_the_seven_nearest_put_down_to_the_array": 0.92, "with_the_array's_own_slowing": 0.86, "weight_kept_percent": 81, "on_the_dopant_percent": 1.4, "mostly_in_its_shell": "p", "on_the_replaced_atom_when_undoped_percent": 1.1}, "scattering_potential_for_holes_eV_ang3": 66.0, "notes": ["It's given no absorption edge with the dopant, since the conduction band wasn't followed at that transition's k-point."]}, "TASK, a meta-GGA made for band gaps": {"k_mesh": "6×6×6, shifted off Γ", "spin": "It was run without spin.", "outcome": "Each dopant gives 1 free hole to the host's valence band, or 1.4×10²¹ cm⁻³.", "undoped_gap_eV": 1.993, "gap_change_eV": -0.034, "conduction_edge": {"shift_eV": 0.082, "weight_kept_percent": 98, "on_the_dopant_percent": 0.1}, "valence_edge": {"shift_eV": 0.116, "weight_kept_percent": 96, "on_the_dopant_percent": 0.8}, "next_valleys": [{"band": "conduction", "at": "Γ", "from_the_edge_when_undoped_eV": 0.159, "change_eV": -0.026}, {"band": "conduction", "at": "0.94 of the way from Γ to M", "from_the_edge_when_undoped_eV": 0.352, "change_eV": 0.015}], "free_holes": {"with_the_dopant": {"fermi_level_below_the_valence_edge_eV": 0.252, "fermi_level_below_the_conduction_edge_eV": 2.212, "optical_mass_in_electron_masses": 0.542, "unscreened_plasma_energy_eV": 1.87}, "undoped_in_a_uniform_background": {"gap_change_eV": 0.029, "fermi_level_below_the_valence_edge_eV": 0.294, "optical_mass_in_electron_masses": 0.503, "unscreened_plasma_energy_eV": 1.94}, "undoped_with_rigid_bands": {"fermi_level_below_the_valence_edge_eV": 0.296, "optical_mass_in_electron_masses": 0.499, "optical_mass_by_axis": {"across c": 0.499, "along c": 0.499}, "unscreened_plasma_energy_eV": 1.94, "states_at_the_fermi_level_per_eV_cm3": 7.4e+21}}, "band_at_the_fermi_surface": {"slope_over_the_undoped_band's": 0.92, "at_each_pair_of_k_points": [0.9, 0.92, 0.92, 0.93], "with_only_the_seven_nearest_put_down_to_the_array": 0.91, "with_the_array's_own_slowing": 0.86, "weight_kept_percent": 81, "on_the_dopant_percent": 1.2, "mostly_in_its_shell": "p", "on_the_replaced_atom_when_undoped_percent": 1.0}, "scattering_potential_for_holes_eV_ang3": 68.0}, "LAK, a meta-GGA made for gaps and bonding": {"k_mesh": "6×6×6, shifted off Γ", "spin": "It was run without spin.", "outcome": "Each dopant gives 1 free hole to the host's valence band, or 1.4×10²¹ cm⁻³.", "undoped_gap_eV": 1.808, "gap_change_eV": -0.047, "conduction_edge": {"shift_eV": 0.07, "weight_kept_percent": 98, "on_the_dopant_percent": 0.2}, "valence_edge": {"shift_eV": 0.117, "weight_kept_percent": 95, "on_the_dopant_percent": 0.9}, "next_valleys": [{"band": "conduction", "at": "Γ", "from_the_edge_when_undoped_eV": 0.142, "change_eV": -0.022}, {"band": "conduction", "at": "0.94 of the way from Γ to M", "from_the_edge_when_undoped_eV": 0.247, "change_eV": 0.027}], "free_holes": {"with_the_dopant": {"fermi_level_below_the_valence_edge_eV": 0.245, "fermi_level_below_the_conduction_edge_eV": 2.007, "optical_mass_in_electron_masses": 0.562, "unscreened_plasma_energy_eV": 1.83}, "undoped_in_a_uniform_background": {"gap_change_eV": 0.018, "fermi_level_below_the_valence_edge_eV": 0.284, "absorption_edge's_rise_eV": 0.333, "optical_mass_in_electron_masses": 0.526, "unscreened_plasma_energy_eV": 1.89}, "undoped_with_rigid_bands": {"fermi_level_below_the_valence_edge_eV": 0.285, "absorption_edge's_rise_eV": 0.323, "optical_mass_in_electron_masses": 0.522, "optical_mass_by_axis": {"across c": 0.521, "along c": 0.524}, "unscreened_plasma_energy_eV": 1.9, "states_at_the_fermi_level_per_eV_cm3": 7.7e+21}}, "band_at_the_fermi_surface": {"slope_over_the_undoped_band's": 0.93, "at_each_pair_of_k_points": [0.91, 0.93, 0.93, 0.93], "with_only_the_seven_nearest_put_down_to_the_array": 0.92, "with_the_array's_own_slowing": 0.86, "weight_kept_percent": 81, "on_the_dopant_percent": 1.5, "mostly_in_its_shell": "p", "on_the_replaced_atom_when_undoped_percent": 1.1}, "scattering_potential_for_holes_eV_ang3": 69.0, "notes": ["It's given no absorption edge with the dopant, since the conduction band wasn't followed at that transition's k-point."]}, "agreement": "The methods agree on the number of free carriers. At the undoped lattice the gap narrows in HSE06, r²SCAN, TASK and LAK. Against the rigid bands', the optical mass changes by no more than 8% in HSE06, r²SCAN and LAK, and rises in TASK. That difference may be due to the correction for the array, rather than to the functionals."}, "run_times": ["PBEsol relaxation of a doped cell in VASP, 6 runs (64 atoms): 220 to 413 s each on 8 vCPUs (AMD EPYC, Intel Xeon).", "r²SCAN relaxation of a doped cell in VASP, 2 runs (64 atoms): 1,226 to 2,913 s each on 32 vCPUs (Intel Xeon).", "r²SCAN relaxation of a doped cell in VASP (32 atoms): 533 s on 16 vCPUs (Intel Xeon).", "r²SCAN bands of the doped cell in VASP (32 atoms): 297 s on 32 vCPUs (Intel Xeon).", "r²SCAN stress of the doped cell in VASP (32 atoms): 1,312 s on 16 vCPUs (AMD EPYC).", "r²SCAN stress of the undoped cell in VASP (32 atoms): 920 s on 16 vCPUs (AMD EPYC).", "r²SCAN bands of the undoped cell in VASP (32 atoms): 423 s on 32 vCPUs (AMD EPYC).", "r²SCAN bands of the undoped cell with carriers in a uniform background in VASP (32 atoms): 539 s on 32 vCPUs (Intel Xeon).", "TASK bands of the doped cell in VASP (32 atoms): 412 s on 32 vCPUs (Intel Xeon).", "TASK bands of the undoped cell in VASP (32 atoms): 413 s on 32 vCPUs (Intel Xeon).", "TASK bands of the undoped cell with carriers in a uniform background in VASP (32 atoms): 484 s on 32 vCPUs (AMD EPYC).", "LAK bands of the doped cell in VASP (32 atoms): 809 s on 32 vCPUs (Intel Xeon).", "LAK bands of the undoped cell in VASP (32 atoms): 290 s on 32 vCPUs (AMD EPYC).", "LAK bands of the undoped cell with carriers in a uniform background in VASP (32 atoms): 633 s on 32 vCPUs (Intel Xeon).", "HSE06 bands of the doped cell in VASP (32 atoms): 1,254 s on 32 vCPUs (Intel Xeon).", "HSE06 bands of the undoped cell in VASP (32 atoms): 1,103 s on 32 vCPUs (AMD EPYC).", "HSE06 bands of the undoped cell with carriers in a uniform background in VASP (32 atoms): 1,282 s on 32 vCPUs (AMD EPYC)."]}